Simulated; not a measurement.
{"formula": "LiVO2", "space_group": "R-3m", "property": "relaxed structure and ground state", "method": {"name": "r²SCAN", "program": "VASP 6.6.1", "in_general": "The crystal is relaxed with density functional theory in VASP, a plane-wave PAW code, using r²SCAN, a meta-GGA functional, with spin. DFT starts from a learned potential's guess (PET-MAD or PET-OMat) where that lies near the starting structure, and from the starting structure too where the guess goes far. A few collinear magnetic orders are tried wherever a moment survives, and the relaxation keeps the starting symmetry unless such an order lowers it. All this is at 0 K, for perfectly ordered crystals, without zero-point energy, spin–orbit coupling, a Hubbard U or long-range dispersion forces. VASP gives the energies, forces and stresses, and our own optimiser moves the atoms and the cell, with the stress corrected for the finite cutoff."}, "caution": "Some of these results are doubtful; see the notes after them.", "values": {"volume_Å3_per_atom": 8.79, "density_g_per_cm3": 4.24, "formation_energy_eV_per_atom": -2.567, "cohesive_energy_eV_per_atom": 5.53, "band_gap_eV": 0.52, "least_direct_gap_eV": 0.72, "magnetic_order": "antiferromagnetic", "net_spin_moment_μB_per_formula_unit": 0.0, "largest_atomic_spin_moment_μB": 1.41}, "structure": {"cell": {"a": 2.892, "c": 14.563}, "sites": [["Li", "3a", 0, 0, 0], ["V", "3b", 0, 0, 0.5], ["O", "6c", 0, 0, 0.2445]], "relaxed_in": "r²SCAN", "starting_structure": "a calculated one from the Materials Project", "before_relaxation": {"space_group": "R-3m", "cell": {"a": 2.888, "c": 14.577}, "sites": [["Li", "3a", 0, 0, 0], ["V", "3b", 0, 0, 0.5], ["O", "6c", 0, 0, 0.2451]]}}, "notes_on_the_results": {"notes": ["Relaxed LiVO₂: space group R-3m, 4 atoms in the primitive cell, 8.79 Å³ per atom, 4.24 g/cm³", "Neighbours: Li has 6 O at 2.11 Å [LiO₆ octahedron, angles 86 to 94°]. V has 6 O at 2.02 Å [VO₆ octahedron]. O has 3 V at 2.02 Å and 3 Li at 2.11 Å. The shortest Li–Li distance is 2.89 Å, V–V 2.89 Å and Li–V 2.95 Å.", "Formation energy: −2.567 eV per atom, from bcc Li (space group Im-3m), bcc V (space group Im-3m) and O₂ molecules.", "Magnetism: undecided, since the states that were compared may fill their orbitals differently. The results here are for the one that ends lowest, which is antiferromagnetic, with no net moment. Spins are opposed in 2/3 of the V–V pairs at 2.89 Å. The spins form alternating (012) layers, 2.4 Å apart. The moments within atomic spheres, whose radii are about 0.4 of each atom's shortest bond and so grow with it, are V ±1.41 μB.", "This is the lowest state found from ten collinear starts. On the structure relaxed from parallel spins, rougher runs with fewer k-points give the states these energies in meV per V, by the share of V–V pairs that are opposed: 2/3 at 2.92 Å, 2/3 at 5.05 Å and 1/3 at 5.11 Å, −53; this order (2/3 at 2.92 Å, 2/3 at 5.05 Å and 2/3 at 5.11 Å), −53; 2/3 at 2.92 Å, 2/3 at 5.05 Å and half at 5.11 Å, −52; 2/3 at 2.92 Å, 1/3 at 5.05 Å and 2/3 at 5.11 Å, −43; parallel, 0. With each relaxed and with the full k-points, this state lies 76 meV per V below parallel spins. The list leaves out further states, from −42 up.", "This order drops a symmetry axis through the V ions, whose partly filled d level can then take a filling of its orbitals that parallel spins may have missed. So its difference from parallel spins may not be a coupling of the spins and isn't counted as one, and the order is in doubt.", "This order strains the crystal by up to 1.1% and shifts atoms by up to 0.02 Å, which is averaged out in the structure above. Before that averaging, V has 6 O (4 at 2.00 and 2 at 2.05 Å).", "Band gap (r²SCAN): 0.52 eV, indirect. The least direct gap is 0.72 eV. That is in the zone of the magnetic cell, which is twice as large as the crystal's primitive cell and folds its bands."], "on_the_method": {"caveats": ["This order drops a symmetry axis through the V ions, whose partly filled d level can then take a filling of its orbitals that parallel spins may have missed. So its difference from parallel spins may not be a coupling of the spins and isn't counted as one, and the order is in doubt."]}}, "run_times": {"this_calculation": ["VASP, r²SCAN single point, 14 runs: from 29 s (4 atoms, 108 k-points, spin-polarised, light settings) to 9.7 min (16 atoms, 64 k-points, spin-polarised, light settings) on 4 vCPUs (AMD EPYC), summing to 55 min.", "VASP, r²SCAN single point (8 atoms, 280 k-points, spin-polarised): 3.1 min on 16 vCPUs (AMD EPYC).", "The learned potential PET-OMat, finite-difference Hessian to precondition DFT's relaxation, 2 runs: 13 s (4 atoms) and 13 s (8 atoms) on 4 vCPUs (AMD EPYC).", "VASP, r²SCAN relaxation (4 atoms, 256 k-points, spin-polarised, 3 steps): 2.3 min on 4 vCPUs (AMD EPYC).", "VASP, r²SCAN relaxation (8 atoms, 120 k-points, spin-polarised, 4 steps): 6.7 min on 16 vCPUs (Intel Xeon).", "VASP, r²SCAN single point with band energies (8 atoms, 280 k-points, bands at 539 k-points, spin-polarised): 7.5 min on 16 vCPUs (AMD EPYC).", "Together these used 8.4 vCPU-hours."]}}